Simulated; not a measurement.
{"formula": "RbKLiAlF6", "space_group": "R-3m", "property": "band gap", "method": {"name": "HSE06, without phonons or spin–orbit coupling, but for the values that name the coupling", "program": "dft"}, "structure": {"cell": {"a": 5.693, "c": 27.683}, "sites": [["Rb", "6c", 0, 0, 0.2176], ["K", "6c", 0, 0, 0.3718], ["Li", "6c", 0, 0, 0.0963], ["Al", "3a", 0, 0, 0], ["Al", "3b", 0, 0, 0.5], ["F", "18h", 0.1467, 0.8533, 0.9611], ["F", "18h", 0.1518, 0.8482, 0.5378]], "relaxed_in": "r²SCAN", "starting_structure": "a calculated one from the Open Quantum Materials Database"}, "values": {"band_gap_eV": 9.85, "gap_type": "direct", "valence_top_at": "Γ", "conduction_bottom_at": "Γ", "least_direct_gap_eV": 9.85, "band_gap_with_spin_orbit_eV": 9.85}, "ground_state": {"method": "r²SCAN", "program": "dft", "energy_above_hull_meV_per_atom": 4, "band_gap_eV": 8.54, "magnetic_order": "none"}, "notes_on_the_results": {"notes": ["Spin–orbit coupling doesn't change the gap in r²SCAN on this structure, and so is taken not to change HSE06's."], "on_the_method": {"known_error": "In our tests on 19 halides to which it gave over 6 eV, HSE06 was 2 eV narrower than the measured gap on average."}}, "run_times": {"this_property": ["HSE06 single point with band energies (20 atoms, 25 k-points, bands at 3 k-points): 27 s on 16 vCPUs (Intel Xeon).", "r²SCAN+SOC single point with band energies (20 atoms, 32 k-points, with a search for the band edges over many further k-points): 13 s on 16 vCPUs (Intel Xeon).", "Together these used 11 vCPU-minutes.", "Of these, the runs added for a study of the band edges with spin–orbit coupling (methods run: r²SCAN+SOC) used 3.5 vCPU-minutes.", "A calculation may also rest on runs that weren't added for it."]}}